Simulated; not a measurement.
{"kind": "a ferroelectric domain wall's energy and its barrier to moving", "material": "HfO₂", "phase": "the polar orthorhombic phase (Pca2₁), with its long axis a, its polar and spacer layers of oxygen stacked along b, and its polar axis c. Its non-polar parent is taken as the cubic fluorite", "condition": "a bulk crystal strained across its polar axis, by 0% along a and −3% along b, with c relaxed, as in a film", "wall": "180° wall on (010), with the tetragonal pattern reversed and the polar layers shifted by half a cell", "domains": "B is A under the operation (−a,−b,−c) about a cation's site of the cubic fluorite. The tetragonal pattern is the oxygen columns' alternating shift along a.", "route": "As the wall moves, each oxygen stays within its own tetrahedron of cations.", "method": "Plane-wave PAW DFT at 0 K, with no applied field and no zero-point energy, in our DFT code, whose builds are named with the runs below. The main method is r²SCAN+rVV10, on whose forces the structures were relaxed. The periodic cell has 132 sites and two walls, and is 54 Å long. Its first two vectors are the single domain's, and its third was free, under that domain's own stress, so that the energies are enthalpies. The two domains were joined at a plane and relaxed. After a first, narrower search, the learned potential PET-MAD relaxed 180 shaken or shifted copies of one wall, in 2 rounds that each began from the lowest form so far. DFT relaxed 3 forms, that of the first search included, each with the second wall made an image of the first, and the wall's energy is half of the cell's excess. A form was barred if it changed the middle of a domain, moved the wall, left over 11.5 Å with no polar row, had a monoclinic layer or reversed the polarisation more than once. The step is a climbing elastic band of 23 images, on which one wall moves by 4.87 Å to its next like place, everywhere at once. PET-MAD relaxed 12 starting paths, and DFT 2 of them, with steps that the potential proposed. For those starts and steps, a rough term for long-range electric fields was added to the potential. r²SCAN and PBEsol each relaxed the main method's form again, on its own relaxed crystal's lattice, and its band too if that form lasted. The values in LDA and HSE06 are single points on the main method's structures, stretched to each one's own lattice, which tend to agree better than separate relaxations would. Our DFT code's energies are on a 4×4×1 k-mesh through Γ, where the relaxations had it shifted, at a cutoff of 540 eV (510 in HSE06). Its search for lower electronic states was on for each of those points, which were closed shells, without spin. A real wall moves far more easily, by small nuclei and with the help of heat.", "numerical_checks": "In a few early wurtzites and PbTiO₃, VASP's wall energies and barriers on the same structures lay within 3% of these. In 19 walls a search three times as wide changed no energy by over 0.1%, and lowered no barrier by over 3.4 mJ/m² (7%). In short cells of 17 wurtzites and PbTiO₃ the RPA's wall energies lay 3 to 14% over r²SCAN's, and its barriers within 9%. In AgI, CuI and CuBr its energies were 25 to 290% higher, and its barriers up to 41%. In nine fluorites its energies lay within 3%, but for the Pbca wall's, which were about 10 mJ/m² (35 to 71%) lower, and its barriers were up to 54% higher. In longer cells GaN's values moved by under 1%, and the energy and barrier of PbTiO₃'s 90° wall by 1.5 and 11%.", "series": ["The 180° wall on (010), with the tetragonal pattern reversed and the polar layers shifted by half a cell, moving so that each oxygen stays within its own tetrahedron of cations, in bulk HfO₂ that is strained across its polar axis, changing the strain along b"], "lab_check": "No measured wall energy, barrier or binding energy was found for HfO₂ or ZrO₂, so these values are unchecked. Of the first twelve 180° walls calculated in Hf₀.₅Zr₀.₅O₂, the main method's lowest is the one that is locally Pbca, which is the one that has been imaged (PMC8814215). That is a weak test, since earlier calculations agree. A preprint's line scans find more La at two of HfO₂'s walls than in the domains (arXiv:2603.15041), and our mark, set beforehand, was that La paired with a vacancy binds by over 0.05 eV at more than half of the walls. It does so at four of the six that were calculated, one of them by only 0.07 eV, and the other two give no binding, since the vacancy hops. That too is weak, as it tests only a sign, and our rule for telling a hop was settled after those runs.", "doubts": ["A step of this wall has several routes, often within about a tenth of each other, which the methods rank differently. All follow the main method's here, so another's own barrier can be lower, the LDA's perhaps by a third."], "barrier_to_one_step_mJ_per_m2": {"r²SCAN+rVV10": 493.2, "r²SCAN": 468.4, "PBEsol": 469.7, "LDA": 528.7, "HSE06": 459.2}, "frame": "The wall lies in the xy plane, with the domain A above it and B below, and a step moves it upwards, so that B grows. From the non-polar parent, A's cations are shifted against its anions towards +x, and B's towards −x, and at a 90° wall both towards +z as well. A row is a line of atoms along x.", "in_r²SCAN+rVV10": {"single_domain": {"lattice_Å": {"a": 5.231, "b": 4.867, "c": 5.095}, "tensile_stress_GPa": {"a": -4.0, "b": -10.9, "c": 0.0}, "change_of_polarisation_as_the_wall_passes_by_Berry_phases_µC_per_cm2": 118.8}, "expansion_across_the_wall_pm": 7, "offset_of_A's_cation_lattice_from_B's_along_x_and_y_pm": [-27, 0], "form": "The wall has split in two. The polarisation reverses across one spacer layer, as in the antipolar phase (Pbca), and the extra layer lies within one domain, between polar layers of the same sign.", "rows_across_the_wall": {"columns": "element, height above the wall (Å), shift along x (Å) from the middle of its four cations in the cubic parent", "rows": ["O -8.3 0.617", "O -8.3 0.618", "O -5.9 -0.010", "O -5.9 -0.010", "O -3.4 0.636", "O -3.4 0.648", "O -1.0 0.017", "O -1.0 -0.018", "O 1.4 -0.626", "O 1.4 -0.588", "O 3.9 0.009", "O 3.9 -0.022", "O 6.3 -0.372", "O 6.3 -0.050", "O 8.7 -0.452", "O 8.7 -0.522"]}, "bonds_and_charges": {"about": "An ion's neighbours are the counter-ions within 1.27 times the mean of its three shortest bonds.", "in_a_domain": {"Hf": {"ions_by_number_of_neighbours": {"7": 4}, "shortest_mean_longest_bond_Å": [2.006, 2.131, 2.202], "least_and_most_Bader_charge": [2.73, 2.73]}, "O": {"least_and_most_Bader_charge": [-1.37, -1.36]}}, "within_2.9_Å_of_the_wall": {"Hf": {"ions_by_number_of_neighbours": {"7": 6}, "shortest_mean_longest_bond_Å": [1.996, 2.132, 2.249], "least_and_most_Bader_charge": [2.72, 2.73]}, "O": {"least_and_most_Bader_charge": [-1.37, -1.35]}}, "the_same_at_the_top_of_the_step": {"Hf": {"ions_by_number_of_neighbours": {"6": 1, "7": 5}, "shortest_mean_longest_bond_Å": [1.998, 2.136, 2.519], "least_and_most_Bader_charge": [2.71, 2.74]}, "O": {"least_and_most_Bader_charge": [-1.38, -1.34]}}}, "step": {"wall's_area_in_the_cell_Å2": 26.7, "images'_energies_meV": [0, 34, 110, 187, 190, 360, 304, 199, 364, 513, 628, 771, 802, 808, 818, 821, 723, 507, 465, 316, 186, 190, 107, 32, -3], "share_of_the_step's_dipole_by_formal_charges": [0.0, 0.06, 0.0, -0.03, -0.07, 0.01, 0.14, 0.16, 0.14, 0.19, 0.28, 0.32, 0.38, 0.42, 0.54, 0.58, 0.75, 0.84, 0.92, 0.94, 0.94, 0.98, 1.0, 1.06, 1.0], "furthest_move": "O, by 1.84 Å", "order": "The cell's 2 moving rows go partly out of step."}}, "in_r²SCAN": {"lattice_Å": {"a": 5.246, "b": 4.879, "c": 5.11}, "tensile_stress_GPa": {"a": -3.8, "b": -11.0, "c": 0.0}, "change_of_polarisation_as_the_wall_passes_by_Berry_phases_µC_per_cm2": 114.9}, "in_PBEsol": {"lattice_Å": {"a": 5.228, "b": 4.867, "c": 5.095}, "tensile_stress_GPa": {"a": -3.8, "b": -10.4, "c": 0.0}, "change_of_polarisation_as_the_wall_passes_by_Berry_phases_µC_per_cm2": 119.1}, "band_edges": {"about": "On the k-mesh, with the potentials lined up in the middles of the domains.", "r²SCAN+rVV10": {"gap_of_a_single_domain_eV": 4.93, "gap_of_the_cell_with_walls_eV": 4.216, "shifts_of_its_valence_and_conduction_edges_eV": [0.47, -0.25]}, "HSE06": {"gap_of_a_single_domain_eV": 6.074, "gap_of_the_cell_with_walls_eV": 5.312, "shifts_of_its_valence_and_conduction_edges_eV": [0.49, -0.27]}}, "structure_in_r²SCAN+rVV10": {"about": "The atoms within 5.5 Å of the plane where the domains were joined, in Å.", "cell": [[5.095, 0.0, 0.0], [0.0, 5.231, 0.0], [0.0, 0.0, 53.676]], "atoms": ["Hf 0.120 -0.172 -4.963", "Hf 2.668 2.814 -4.963", "O 2.023 1.981 -3.249", "O 4.571 0.662 -3.249", "O 2.035 4.593 -4.045", "O 4.583 3.281 -4.045", "Hf 0.106 2.442 -2.332", "Hf 2.654 0.201 -2.332", "O 1.361 1.254 -0.981", "O 3.909 1.388 -0.981", "O 1.326 4.008 -1.472", "O 3.874 3.865 -1.472", "Hf 0.035 -0.169 -0.120", "Hf 2.583 2.811 -0.120", "O 0.655 0.680 1.576", "O 3.203 1.962 1.576", "O 0.693 3.298 0.820", "O 3.240 4.575 0.820", "Hf -0.021 2.471 2.504", "Hf 2.526 0.171 2.504", "O 1.286 1.462 3.809", "O 3.834 1.180 3.809", "O 1.255 4.042 3.484", "O 3.803 3.831 3.484", "Hf 0.028 -0.085 4.819", "Hf 2.576 2.727 4.819"]}, "run_times": ["r²SCAN+rVV10 relaxation of the unit cell in our DFT code, with starts or steps proposed by the learned potential PET-MAD, and its Berry phases, 2 runs (12 atoms): 73 to 113 s each on 8 vCPUs (AMD EPYC).", "r²SCAN+rVV10 relaxations and elastic bands of a clean wall in our DFT code, with starts or steps proposed by the learned potential PET-MAD and a rough term for long-range fields (132 atoms): 27,164 s on 16 vCPUs (Intel Xeon).", "search for a wall's forms by the learned potential PET-MAD, with a rough term for long-range fields, 2 runs (132 atoms): 816 to 980 s each on 16 vCPUs (AMD EPYC, Intel Xeon).", "r²SCAN+rVV10 relaxation of a clean wall in our DFT code, with starts or steps proposed by the learned potential PET-MAD, 4 runs (132 atoms): 329 to 796 s each on 16 vCPUs (AMD EPYC, Intel Xeon).", "search for a wall's paths by the learned potential PET-MAD, with a rough term for long-range fields (132 atoms): 1,691 s on 16 vCPUs (AMD EPYC).", "r²SCAN+rVV10 elastic band of a clean wall in our DFT code, with starts or steps proposed by the learned potential PET-MAD and a rough term for long-range fields, 8 runs (132 atoms): 2,424 to 7,057 s each on 16 vCPUs (AMD EPYC, AMD EPYC 9755, Intel Xeon 6975P-C).", "r²SCAN+rVV10 single points in our DFT code, with a search for lower electronic states (132 atoms): 1,425 s on 16 vCPUs (Intel Xeon 6975P-C).", "LDA relaxation of the unit cell in our DFT code, with starts or steps proposed by the learned potential PET-MAD, and its Berry phases, 2 runs (12 atoms): 55 to 197 s each on 8 vCPUs (AMD EPYC, Intel Xeon).", "LDA single points in our DFT code, with a search for lower electronic states (132 atoms): 394 s on 16 vCPUs (AMD EPYC 9755).", "HSE06 relaxation of the unit cell in our DFT code, with starts or steps proposed by the learned potential PET-MAD, 2 runs (12 atoms): 63 to 112 s each on 8 vCPUs (AMD EPYC, Intel Xeon).", "HSE06 single points in our DFT code, with a search for lower electronic states (132 atoms): 166 s on one H100.", "r²SCAN relaxation of the unit cell in our DFT code, with starts or steps proposed by the learned potential PET-MAD, and its Berry phases, 2 runs (12 atoms): 61 to 108 s each on 8 vCPUs (AMD EPYC, Intel Xeon).", "r²SCAN relaxations and elastic bands of a clean wall in our DFT code, with starts or steps proposed by the learned potential PET-MAD and a rough term for long-range fields (132 atoms): 17,642 s on 16 vCPUs (AMD EPYC).", "r²SCAN relaxation of a clean wall in our DFT code, with starts or steps proposed by the learned potential PET-MAD, 2 runs (132 atoms): 288 to 436 s each on 16 vCPUs (AMD EPYC 9755, Intel Xeon 6975P-C).", "r²SCAN elastic band of a clean wall in our DFT code, with starts or steps proposed by the learned potential PET-MAD and a rough term for long-range fields (132 atoms): 8,483 s on 16 vCPUs (Intel Xeon 6975P-C).", "r²SCAN single points in our DFT code, with a search for lower electronic states (132 atoms): 1,660 s on 16 vCPUs (Intel Xeon 6975P-C).", "PBEsol relaxation of the unit cell in our DFT code, with starts or steps proposed by the learned potential PET-MAD, and its Berry phases, 2 runs (12 atoms): 63 to 129 s each on 8 vCPUs (AMD EPYC, Intel Xeon).", "PBEsol relaxations and elastic bands of a clean wall in our DFT code, with starts or steps proposed by the learned potential PET-MAD and a rough term for long-range fields (132 atoms): 27,396 s on 16 vCPUs (AMD EPYC).", "PBEsol relaxation of a clean wall in our DFT code, with starts or steps proposed by the learned potential PET-MAD, 2 runs (132 atoms): 248 to 394 s each on 16 vCPUs (AMD EPYC 9755).", "PBEsol elastic band of a clean wall in our DFT code, with starts or steps proposed by the learned potential PET-MAD and a rough term for long-range fields (132 atoms): 5,719 s on 16 vCPUs (Intel Xeon 6975P-C).", "PBEsol single points in our DFT code, with a search for lower electronic states (132 atoms): 419 s on 16 vCPUs (Intel Xeon 6975P-C)."]}